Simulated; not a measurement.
{"material": "amorphous Hf₀.₇Mg₀.₃O₁.₂₄N₀.₃₁ on SiGe", "family": "amorphous insulators on silicon, germanium and other cubic channels", "design": {"channel": "SiGe", "host": "Hf", "guest": "Mg", "share": 0.3, "nitrogen": 0.2}, "what": "one cell of amorphous Hf₀.₇Mg₀.₃O₁.₂₄N₀.₃₁", "formula": "Hf30Mg13N14O52", "method": "Quenched from the melt with the learned potential PET-MAD, which also gave the vibrations, and relaxed with its cell in r²SCAN (our DFT code). The gap with vibrations is from one snapshot, so its difference from the gap at rest is noisy. A gap is at Γ. It passes over one filled level for every 20 anions, and up to as many empty ones that are spread over fewer than ten atoms. The optical permittivity is from r²SCAN in VASP.", "check_against_measurements": {"summary": "This method failed its check, against internal photoemission from one group on 12 channels and photoemission from seven groups on silicon. Between channels, a change in the insulator's conduction edge over the channel's valence edge was 0.68 eV off (root mean square), where 0.5 was allowed and predicting no change gives 0.70. A change of insulator was 0.69 eV off for electrons, against 0.64, and 0.87 for holes, against 0.92. Without silica, both were about twice as far off as predicting no change. Against internal photoemission, the conduction edges of insulators other than silica lay 0.5 eV too low on silicon, on average, and 0.5 eV too high on germanium. Barriers for holes were 0.7 eV too high on average, and Al₂O₃'s and HfO₂'s on silicon 0.9 to 2.3 eV too high. Nine of the alloy channels weren't compared, SiGe among them. The channel's gap, which the barrier for electrons subtracts, is unchecked, as are the density, the permittivity and the bonds.", "properties": {}}, "caveats": ["By our own rule, a cell is partly crystallised if its cations' strongest Bragg peak is over half a perfect crystal's. Glassy ones have 0.15 to 0.4 of it, and some lie between.", "The hybrid's gaps of these glasses can miss those of real films by about 2 eV either way. Silica's is 9.9 eV against a measured 8.9 (Afanas'ev and Stesmans, 2000)."], "quench_ps": 14.4, "partly_crystallised": false, "density_g_cm3": 7.933, "optical_permittivity_zz": 4.376, "gap_ev": {"r2scan": 3.762, "hse06": 4.591, "dielectric_dependent_pbe0": 5.148, "dielectric_dependent_pbe0_with_vibrations": 4.813}, "cations": {"Hf": {"anions_around": 5.967, "median_bond_angstrom": 2.109}, "Mg": {"anions_around": 5.0, "median_bond_angstrom": 2.084}}, "largest_force_left_ev_angstrom": 0.037, "structure_from_learned_potential": {"lattice_angstrom": [[11.198, 0.0, 0.0], [0.0, 11.198, 0.0], [0.0, 0.0, 11.198]], "sites_fractional": [["Mg", 0.0673, 0.9124, 0.5822], ["O", 0.0612, 0.8627, 0.4182], ["N", 0.787, 0.921, 0.4864], ["Hf", 0.5007, 0.3398, 0.3321], ["Hf", 0.9623, 0.2324, 0.6108], ["Mg", 0.5447, 0.5963, 0.4245], ["O", 0.9218, 0.1947, 0.7861], ["Hf", 0.1386, 0.7123, 0.1088], ["Hf", 0.8861, 0.8566, 0.339], ["O", 0.4079, 0.2074, 0.4281], ["Hf", 0.7579, 0.3299, 0.1307], ["N", 0.4137, 0.7535, 0.1004], ["Mg", 0.1741, 0.4817, 0.0039], ["Hf", 0.0693, 0.6754, 0.421], ["Hf", 0.526, 0.0907, 0.1131], ["Hf", 0.2401, 0.3143, 0.7892], ["Mg", 0.6761, 0.885, 0.8574], ["Mg", 0.4127, 0.572, 0.1381], ["Hf", 0.3641, 0.822, 0.2611], ["O", 0.3746, 0.0852, 0.671], ["O", 0.2331, 0.5647, 0.1601], ["O", 0.8475, 0.818, 0.0296], ["O", 0.1209, 0.1275, 0.0923], ["Hf", 0.2331, 0.9928, 0.7634], ["O", 0.147, 0.6913, 0.5826], ["O", 0.8774, 0.3374, 0.9679], ["Hf", 0.0189, 0.2226, 0.9617], ["O", 0.6646, 0.3572, 0.2766], ["O", 0.3424, 0.0761, 0.1057], ["N", 0.428, 0.3082, 0.77], ["N", 0.8363, 0.8546, 0.7625], ["O", 0.4123, 0.8719, 0.4406], ["O", 0.8722, 0.4795, 0.1878], ["O", 0.2205, 0.3323, 0.2821], ["Hf", 0.2021, 0.9753, 0.041], ["O", 0.0886, 0.3491, 0.0953], ["O", 0.9892, 0.7167, 0.2347], ["N", 0.8154, 0.6064, 0.9125], ["O", 0.0775, 0.8993, 0.7628], ["Hf", 0.3812, 0.758, 0.9143], ["O", 0.5694, 0.5256, 0.7409], ["Mg", 0.268, 0.5106, 0.3368], ["N", 0.6301, 0.7402, 0.5414], ["Mg", 0.7683, 0.2825, 0.8347], ["Hf", 0.3787, 0.0424, 0.4955], ["O", 0.0826, 0.3847, 0.8619], ["N", 0.2871, 0.3306, 0.9733], ["Mg", 0.94, 0.0178, 0.7856], ["O", 0.6386, 0.9469, 0.0303], ["Hf", 0.5168, 0.1437, 0.7671], ["O", 0.6675, 0.6266, 0.0976], ["O", 0.2335, 0.6505, 0.9363], ["Hf", 0.6307, 0.5739, 0.9095], ["O", 0.2462, 0.926, 0.5886], ["O", 0.4427, 0.5025, 0.2966], ["Hf", 0.6116, 0.8665, 0.4022], ["N", 0.3194, 0.929, 0.9018], ["O", 0.5709, 0.0352, 0.4871], ["O", 0.9008, 0.695, 0.4779], ["O", 0.5246, 0.1534, 0.9413], ["N", 0.7325, 0.8421, 0.2468], ["O", 0.9163, 0.065, 0.9731], ["Hf", 0.0197, 0.3805, 0.2555], ["O", 0.2615, 0.697, 0.3723], ["O", 0.1511, 0.2616, 0.6265], ["O", 0.2719, 0.4796, 0.7241], ["O", 0.032, 0.2659, 0.4151], ["O", 0.0172, 0.6051, 0.0226], ["Hf", 0.2164, 0.2653, 0.4529], ["Hf", 0.9301, 0.487, 0.8381], ["Hf", 0.9517, 0.7678, 0.8756], ["Mg", 0.5304, 0.693, 0.6903], ["N", 0.8056, 0.2127, 0.5124], ["O", 0.7062, 0.1451, 0.1329], ["Hf", 0.82, 0.993, 0.1063], ["Mg", 0.1112, 0.9902, 0.3052], ["O", 0.8488, 0.4016, 0.702], ["Hf", 0.4321, 0.4474, 0.6355], ["O", 0.0824, 0.8428, 0.9894], ["Hf", 0.5983, 0.7909, 0.1243], ["O", 0.6599, 0.2289, 0.7023], ["O", 0.4694, 0.5176, 0.9853], ["O", 0.0859, 0.5088, 0.3693], ["Hf", 0.8527, 0.641, 0.1031], ["Mg", 0.1919, 0.6309, 0.7562], ["O", 0.5332, 0.7276, 0.3029], ["Hf", 0.2663, 0.2439, 0.1282], ["O", 0.6583, 0.3732, 0.9657], ["N", 0.5641, 0.7422, 0.8779], ["O", 0.4261, 0.6159, 0.5552], ["O", 0.0171, 0.6296, 0.7756], ["O", 0.8977, 0.2555, 0.2145], ["O", 0.6305, 0.0035, 0.734], ["O", 0.975, 0.0581, 0.6077], ["Hf", 0.471, 0.3392, 0.9657], ["O", 0.5678, 0.4194, 0.5014], ["O", 0.1599, 0.1371, 0.8475], ["O", 0.2211, 0.0844, 0.4089], ["Hf", 0.7947, 0.7763, 0.5976], ["Hf", 0.3105, 0.7534, 0.5486], ["Hf", 0.7201, 0.0676, 0.5818], ["N", 0.2049, 0.8769, 0.193], ["N", 0.4619, 0.27, 0.154], ["O", 0.3159, 0.4101, 0.49], ["Mg", 0.7119, 0.3567, 0.584], ["O", 0.504, 0.9516, 0.2384], ["N", 0.9299, 0.0077, 0.2548], ["O", 0.3481, 0.739, 0.7284], ["Mg", 0.8881, 0.1586, 0.3565]]}, "structure_after_r2scan": {"lattice_angstrom": [[11.318, 0.044, -0.152], [0.044, 11.3, 0.116], [-0.152, 0.116, 10.968]], "sites_fractional": [["Mg", 0.0747, 0.887, 0.5798], ["O", 0.0645, 0.8631, 0.4078], ["N", 0.7904, 0.9163, 0.4916], ["Hf", 0.5015, 0.3399, 0.3337], ["Hf", 0.9776, 0.2138, 0.6088], ["Mg", 0.5506, 0.5962, 0.4233], ["O", 0.9184, 0.1938, 0.7802], ["Hf", 0.1394, 0.7199, 0.1045], ["Hf", 0.8857, 0.8585, 0.3416], ["O", 0.4134, 0.2067, 0.4323], ["Hf", 0.7559, 0.3309, 0.1337], ["N", 0.4161, 0.7524, 0.1004], ["Mg", 0.1651, 0.4844, 0.0057], ["Hf", 0.0718, 0.675, 0.4107], ["Hf", 0.5241, 0.0914, 0.1146], ["Hf", 0.2388, 0.3383, 0.785], ["Mg", 0.6806, 0.8838, 0.8642], ["Mg", 0.4042, 0.5742, 0.1359], ["Hf", 0.367, 0.8261, 0.2575], ["O", 0.3665, 0.0888, 0.6664], ["O", 0.229, 0.5659, 0.1576], ["O", 0.8385, 0.8192, 0.024], ["O", 0.12, 0.1297, 0.1076], ["Hf", 0.2222, 0.995, 0.7511], ["O", 0.1478, 0.6996, 0.5783], ["O", 0.8732, 0.3372, 0.9655], ["Hf", 0.0129, 0.2231, 0.969], ["O", 0.6664, 0.3536, 0.2837], ["O", 0.3411, 0.0797, 0.0955], ["N", 0.4239, 0.3132, 0.7697], ["N", 0.8374, 0.87, 0.7593], ["O", 0.4184, 0.8663, 0.4435], ["O", 0.8737, 0.4784, 0.1877], ["O", 0.221, 0.3344, 0.2844], ["Hf", 0.1986, 0.9861, 0.0303], ["O", 0.0855, 0.3505, 0.0952], ["O", 0.9903, 0.7165, 0.2307], ["N", 0.8105, 0.6055, 0.9123], ["O", 0.0861, 0.8719, 0.7612], ["Hf", 0.38, 0.7651, 0.9109], ["O", 0.5651, 0.5308, 0.7468], ["Mg", 0.2683, 0.5091, 0.337], ["N", 0.6387, 0.7365, 0.5455], ["Mg", 0.7657, 0.283, 0.8294], ["Hf", 0.3825, 0.0376, 0.4921], ["O", 0.0758, 0.3866, 0.8568], ["N", 0.283, 0.3347, 0.9739], ["Mg", 0.9602, 0.0195, 0.7994], ["O", 0.6322, 0.9505, 0.0329], ["Hf", 0.51, 0.1459, 0.7644], ["O", 0.6727, 0.6242, 0.1047], ["O", 0.2286, 0.6645, 0.9339], ["Hf", 0.6285, 0.5734, 0.9166], ["O", 0.251, 0.9209, 0.5816], ["O", 0.4427, 0.5014, 0.2958], ["Hf", 0.6153, 0.8657, 0.403], ["N", 0.3141, 0.9326, 0.8934], ["O", 0.5745, 0.0291, 0.4925], ["O", 0.9093, 0.6991, 0.4779], ["O", 0.5226, 0.1582, 0.941], ["N", 0.7308, 0.8463, 0.2474], ["O", 0.9079, 0.0722, 0.9788], ["Hf", 0.0205, 0.3787, 0.2576], ["O", 0.2608, 0.6961, 0.3666], ["O", 0.161, 0.2615, 0.6324], ["O", 0.2715, 0.4954, 0.7226], ["O", 0.0372, 0.2606, 0.4181], ["O", 0.0162, 0.6128, 0.0154], ["Hf", 0.2252, 0.2617, 0.4552], ["Hf", 0.9207, 0.4884, 0.8341], ["Hf", 0.9532, 0.7702, 0.8717], ["Mg", 0.533, 0.6963, 0.6919], ["N", 0.8158, 0.1906, 0.5214], ["O", 0.7028, 0.1476, 0.1372], ["Hf", 0.8105, 0.9946, 0.1067], ["Mg", 0.1105, 0.9949, 0.2943], ["O", 0.8273, 0.4108, 0.7052], ["Hf", 0.4391, 0.4515, 0.6349], ["O", 0.0713, 0.8529, 0.9901], ["Hf", 0.6002, 0.7864, 0.1213], ["O", 0.6551, 0.2216, 0.6988], ["O", 0.4675, 0.5162, 0.9888], ["O", 0.0867, 0.5069, 0.3712], ["Hf", 0.8546, 0.6412, 0.1008], ["Mg", 0.1817, 0.645, 0.7534], ["O", 0.538, 0.729, 0.3029], ["Hf", 0.2665, 0.2443, 0.1311], ["O", 0.654, 0.3739, 0.9702], ["N", 0.5655, 0.7446, 0.8879], ["O", 0.4315, 0.6168, 0.5493], ["O", 0.0028, 0.6321, 0.7638], ["O", 0.8993, 0.256, 0.2139], ["O", 0.6167, 0.0011, 0.7439], ["O", 0.0275, 0.0507, 0.621], ["Hf", 0.4676, 0.3408, 0.9668], ["O", 0.5712, 0.4175, 0.5058], ["O", 0.1316, 0.1048, 0.8657], ["O", 0.2303, 0.0862, 0.3974], ["Hf", 0.8026, 0.7694, 0.6017], ["Hf", 0.3134, 0.7506, 0.5438], ["Hf", 0.7198, 0.0526, 0.5976], ["N", 0.2076, 0.8786, 0.1855], ["N", 0.459, 0.2685, 0.1572], ["O", 0.3208, 0.407, 0.4917], ["Mg", 0.7173, 0.3403, 0.5766], ["O", 0.4997, 0.9558, 0.2438], ["N", 0.9254, 0.0092, 0.2543], ["O", 0.3558, 0.7366, 0.7254], ["Mg", 0.8862, 0.1544, 0.355]]}, "run_times": ["r²SCAN and HSE06 on the channel's crystal in our DFT code (8 atoms): 40 s on 16 vCPUs (AMD EPYC).", "melt, quench and vibrations of the glass with PET-MAD, 6 runs (109 atoms): 2,647 to 2,708 s each on 4 vCPUs (AMD EPYC).", "r²SCAN relaxation of the glass in our DFT code, 6 runs (109 atoms): 307 to 962 s each on 16 vCPUs (AMD EPYC, Intel Xeon).", "levels of the glass in our DFT code, once with HSE06 and twice with dielectric-dependent PBE0, 6 runs (109 atoms): 606 to 1,648 s each on 16 vCPUs (AMD EPYC, Intel Xeon).", "melt and quench of the insulator on the channel with PET-MAD, 10 runs (230 atoms): 493 to 1,483 s each on 16 vCPUs (AMD EPYC, Intel Xeon).", "r²SCAN relaxation of the stack in our DFT code, 10 runs (230 atoms): 361 to 1,112 s each on 16 vCPUs (AMD EPYC, Intel Xeon)."]}